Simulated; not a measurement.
{"formula": "ZnF2", "space_group": "P4_2/mnm", "property": "relaxed structure and ground state", "method": {"name": "PBE", "program": "dft", "in_general": "The crystal is relaxed with density functional theory in a plane-wave PAW code, using PBE, a GGA functional, with spin. DFT starts from a learned potential's guess (PET-MAD or PET-OMat) where that lies near the starting structure, and from the starting structure too where the guess goes far. A few collinear magnetic orders are tried wherever a moment survives, and the relaxation keeps the starting symmetry unless such an order lowers it. All this is at 0 K, for perfectly ordered crystals, without zero-point energy, spin–orbit coupling, a Hubbard U or long-range dispersion forces."}, "structure": {"cell": {"a": 4.801, "c": 3.174}, "sites": [["Zn", "2a", 0, 0, 0], ["F", "4f", 0.3044, 0.3044, 0]], "relaxed_in": "PBE", "starting_structure": "a measured one from the Crystallography Open Database", "before_relaxation": {"space_group": "P4_2/mnm", "cell": {"a": 4.704, "c": 3.134}, "sites": [["Zn", "2a", 0, 0, 0], ["F", "4f", 0.3035, 0.3035, 0]]}}, "values": {"volume_Å3_per_atom": 12.2, "density_g_per_cm3": 4.69, "formation_energy_eV_per_atom": -2.293, "band_gap_eV": 3.53, "least_direct_gap_eV": 3.53, "magnetic_order": "none"}, "measured": ["Measured at 293 K: a = 4.704 Å and c = 3.134 Å (O'Toole and Streltsov, Acta Crystallographica B, 2001; COD 2103615). The relaxed volume is 5.5% larger. In the measured cell, the relaxed fractional coordinates put every atom within 0.01 Å of its measured place."], "notes_on_the_results": {"notes": ["Relaxed ZnF₂: space group P4_2/mnm, 6 atoms in the primitive cell, 12.20 Å³ per atom, 4.69 g/cm³", "Neighbours: Zn has 6 F at 2.07 Å [ZnF₆ octahedron, angles 80 to 100°]. F has 3 Zn at 2.07 Å. The shortest Zn–Zn distance is 3.17 Å.", "Formation energy: −2.293 eV per atom, from hcp Zn (space group P6_3/mmc) and F₂ molecules.", "Magnetism: no moments survive from a start with parallel spins.", "Band gap (PBE): 3.53 eV, direct, at Γ. The valence bands are as high at R, to within 0.01 eV."]}, "run_times": {"this_calculation": ["PBE single point, 2 runs (6 atoms): 4 s (128 k-points, spin-polarised) and 5 s (504 k-points) on 4 vCPUs (Intel Xeon).", "PBE relaxation (6 atoms, 128 k-points, 7 steps): 9 s on 4 vCPUs (Intel Xeon).", "PBE single point with band energies, 2 runs (6 atoms, 175 k-points): 2 s (bands at 17 k-points) and 6 s (bands at 93 k-points) on 4 vCPUs (Intel Xeon).", "Together these used 1.7 vCPU-minutes."]}}